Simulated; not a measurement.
{"formula": "IrPd3Sn4", "space_group": "Pm", "property": "electric field gradients and quadrupole couplings", "method": {"name": "r²SCAN", "program": "our DFT code", "known_error": "These runs use's own PAW data, which differ from the ground state's."}, "notes": ["The gradients are for atoms at rest. Vzz is the tensor's principal value of largest size. A coupling is the size of eQVzz/h, for the isotope's tabulated quadrupole moment Q (Stone, IAEA, INDC(NDS)-0833, 2021). A site's number counts its element's sites in the structure's order.", "Spin–orbit coupling is left out, which can move the gradients at and beside Ir and Sn. In our tests it moved some heavy elements' by next to nothing, and Bi's in Bi₂Se₃ by over half."], "caution": "Some of these results are doubtful; see the notes after them.", "structure": {"cell": {"a": 6.067, "b": 3.893, "c": 6.519, "beta": 90.03}, "sites": [["Ir", "1a", 0, 0, 0], ["Pd", "1a", 0.4962, 0, 0.1142], ["Pd", "1b", 0.014, 0.5, 0.6121], ["Pd", "1b", 0.5138, 0.5, 0.4999], ["Sn", "1a", 0.3115, 0, 0.7199], ["Sn", "1a", 0.8172, 0, 0.3894], ["Sn", "1b", 0.1936, 0.5, 0.2147], ["Sn", "1b", 0.7086, 0.5, 0.8994]], "relaxed_in": "r²SCAN", "starting_structure": "a guess, made by putting other elements into another crystal's structure, and relaxing or resizing it with learned potentials"}, "values": {"sites": {"Ir": {"Vzz_1e21_V_per_m2": -6.79, "asymmetry": 0.9, "Vzz_axis": "at 65° to its shortest bond (to Sn)", "isotope": "191Ir", "quadrupole_coupling_size_MHz": 134, "highest_NQR_line_MHz": 75.4}, "Pd1": {"Vzz_1e21_V_per_m2": -3.2, "asymmetry": 0.89, "isotope": "105Pd", "quadrupole_coupling_size_MHz": 51.1, "highest_NQR_line_MHz": 13.7}, "Pd2": {"Vzz_1e21_V_per_m2": 3.45, "asymmetry": 0.24, "isotope": "105Pd", "quadrupole_coupling_size_MHz": 55.1, "highest_NQR_line_MHz": 16.4}, "Pd3": {"Vzz_1e21_V_per_m2": 3.82, "asymmetry": 0.42, "isotope": "105Pd", "quadrupole_coupling_size_MHz": 61.0, "highest_NQR_line_MHz": 17.7}, "Sn1": {"Vzz_1e21_V_per_m2": -15.0, "asymmetry": 0.46}, "Sn2": {"Vzz_1e21_V_per_m2": -5.81, "asymmetry": 0.23}, "Sn3": {"Vzz_1e21_V_per_m2": 13.9, "asymmetry": 0.45}, "Sn4": {"Vzz_1e21_V_per_m2": 8.52, "asymmetry": 0.13}}}, "ground_state": {"method": "r²SCAN", "program": "our DFT code", "energy_above_hull_meV_per_atom": 2, "magnetic_order": "none"}, "notes_on_the_results": {"notes": ["By Löwdin's projections in our DFT code, Ir's d orbitals hold 8.26 electrons, and dxy + dx²−y² − (dxz + dyz)/2 − dz² is −0.01, with z along the axis of Vzz. These counts move charge from anions to cations, so they compare only between sites with like neighbours, and to about 0.03 electron. A positive imbalance makes Vzz more positive, but uneven p orbitals, which aren't counted, often outweigh it.", "The gradient at Pd1, Pd2 and Pd3 is what is left of large parts that cancel. In our repeats of gradients over 0.3 × 10²¹ V/m² that passed our other checks, our DFT code's and VASP's sizes differed by over a quarter at 3 of 36 sites of Pd.", "The gradient at Ir is less sure than the known error says.", "At Pd1, Pd2, Pd3, Sn1, Sn2, Sn3 and Sn4, a coarser mesh of k-points may change the gradient by up to a quarter, or by 0.04 × 10²¹ V/m² where it is small.", "Where the asymmetry is near 1, Vzz's sign and axis say little."]}, "run_times": {"this_property": ["Our DFT code, r²SCAN single point with electric field gradients (8 atoms, 2,520 k-points): 57 s on 16 vCPUs (Intel Xeon).", "Our DFT code, r²SCAN single point with electric field gradients on a coarser k-mesh as a check (8 atoms, 1,176 k-points): 3.5 min on 4 vCPUs (Intel Xeon).", "Our DFT code, r²SCAN single point (8 atoms, 560 k-points): 26 s on 16 vCPUs (AMD EPYC).", "Together these used 36 vCPU-minutes."]}}